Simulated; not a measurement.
{"formula": "Ga4Sb3As", "space_group": "P-43m", "property": "surface energy and band edges", "of": {"face": "(1 1 1)", "terminations": ["half a plane of Ga, with 3 Ga at 0.12 Å beneath it as cut", "half a plane of Ga, with Sb3As at 2.50 Å beneath it as cut"]}, "method": {"name": "r²SCAN+rVV10 on a slab", "program": "dft"}, "notes": ["The cut leaves half of one plane on each side, and a face that ends in a whole plane can have very different values.", "The cut breaks 7.2 Ga–Sb (2.63 Å) and 0.8 Ga–As (2.50 Å) bonds per nm², for the two new faces together.", "The slab's two sides differ, so its energy and stress are their means, and any pair of numbers is in the order of the terminations.", "The slab is bare and stoichiometric. A learned potential (PET-OMat) chose its cut.", "The values leave out spin–orbit coupling.", "The remaining notes are on the crystal's structure and ground state.", "With spin–orbit coupling a gap in r²SCAN+rVV10 is usually too narrow, so it needn't be nearer the real one than the gap without."], "caution": "Some of these results are doubtful; see the notes after them.", "structure": {"cell": {"a": 5.993}, "sites": [["Ga", "4e", 0.241, 0.241, 0.241], ["Sb", "3c", 0, 0.5, 0.5], ["As", "1a", 0, 0, 0]], "relaxed_in": "r²SCAN+rVV10", "starting_structure": "an ordered model of a disordered alloy, made by putting other elements into a structure from the Materials Project or the Crystallography Open Database and relaxing it with the learned potential PET-OMat", "slab": {"atoms": 80, "thickness_A": 17.3, "surface_cell": {"a": 8.48, "b": 14.68, "gamma": 90.0}}}, "values": {"mean_surface_energy_J_per_m2": null, "ionisation_energy_eV": null, "electron_affinity_eV": null}, "ground_state": {"method": "r²SCAN+rVV10", "program": "dft", "energy_above_hull_meV_per_atom": 24, "magnetic_order": "none"}, "notes_on_the_results": {"notes": ["As cut, the slab seems to have an electric field inside, from a polar cut or from charge that passes between its sides, and it wasn't relaxed. Another termination of this face needn't have one. Such a field tilts a slab's levels, and makes its energy depend on its thickness. So its figures are unreliable, and none is given as a value.", "The remaining notes are on the crystal's structure and ground state.", "In r²SCAN+rVV10, a gap as narrow as this crystal's is often half the real one, or less."], "on_the_method": {"known_error": "None applies, since it gives no value."}}, "run_times": {"this_property": ["The learned potential PET-OMat, first guess at the structure, which DFT may not use (8 atoms): 16 s on 4 vCPUs (Intel Xeon).", "The learned potential PET-OMat, screening and relaxations of candidate slabs, 4 runs (at most 128 atoms): from 58 s (1 face) to 2.8 min (9 faces) on 16 vCPUs, summing to 5.8 min.", "r²SCAN+rVV10 single point, 26 runs: from 15 s (32 atoms, 6 k-points, cell with vacuum) to 4.1 min (80 atoms, 28 k-points, cell with vacuum) on 16 vCPUs, summing to 33 min.", "r²SCAN+rVV10 single point, 9 runs: from 12 s (8 atoms, 160 k-points) to 93 s (8 atoms, 1,120 k-points) on 4 vCPUs (AMD EPYC), summing to 6.2 min.", "r²SCAN+rVV10 relaxation in a fixed cell, 10 runs (cell with vacuum): from 29 s (24 atoms, 12 k-points, 4 steps) to 6.1 min (64 atoms, 4 k-points, 32 steps) on 16 vCPUs (AMD EPYC), summing to 21 min.", "r²SCAN+rVV10 single point with band energies, 5 runs (cell with vacuum): from 78 s (40 atoms, 20 k-points, bands at 22 k-points) to 4.6 min (96 atoms, 9 k-points, bands at 12 k-points) on 16 vCPUs (AMD EPYC), summing to 13 min.", "r²SCAN+rVV10 single point with band energies (8 atoms, 5×5×5 k-mesh, bands at 1 k-point): 7 s on 4 vCPUs (AMD EPYC).", "HSE06 single point with band energies, 2 runs (8 atoms, 5×5×5 k-mesh): 42 s (bands at 2 k-points) and 42 s (bands at 3 k-points) on 16 vCPUs (AMD EPYC).", "HSE06 single point, 2 runs (6 k-points, cell with vacuum): 8.5 min (24 atoms) and 21 min (32 atoms) on 16 vCPUs (AMD EPYC).", "HSE06 single point, 3 runs (cell with vacuum): from 22 min (48 atoms, 6 k-points) to 2.2 h (64 atoms, 4 k-points) on 32 vCPUs, summing to 3.0 h.", "Together these used 124 vCPU-hours.", "These runs were for 8 cuts of its faces together."]}}